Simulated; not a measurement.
{"formula": "KTcO4", "space_group": "I4_1/a", "property": "point defect", "of": {"defect": "S on O's site"}, "method": {"name": "r²SCAN supercell at one k-point, searched from several starting structures in PBEsol, corrected for its size, and set against HSE06's band edges", "program": "VASP 6.6.1, with our DFT code for the band edges and the permittivity, and pydefect 0.10.1 for the correction"}, "notes": ["Charges from +4 to −2 were calculated, in a supercell of 60 atoms whose images lie 10.9 Å apart. There, at one mean-value k-point, away from Γ, VASP relaxed 22 defect structures with PBEsol, and then, with r²SCAN, the best at each charge that the defect held. A relaxation stops, often at its first step in the second functional, once it is predicted to gain under 4 meV more in the first or 8 meV in the second, and that gain is counted. One that runs out of steps may have up to 50 meV left. The size correction (after Kumagai and Oba) uses a static permittivity of 4.8 to 5.6 by axis.", "An electron that might trap itself beside it wasn't sought. Only the nearest neighbours are listed, so longer bonds may be left out.", "The remaining notes are on the crystal's structure and ground state.", "The gap in r²SCAN is typically 20 to 30% too narrow, by our tests."], "caution": "Some of these results are doubtful; see the notes after them.", "structure": {"origin_choice": 2, "cell": {"a": 5.657, "c": 12.62}, "sites": [["K", "4a", 0, 0.25, 0.125], ["Tc", "4b", 0, 0.25, 0.625], ["O", "16f", 0.1198, 0.0314, 0.7024]], "relaxed_in": "r²SCAN", "starting_structure": "a calculated one from the Materials Project"}, "values": {"stable_charges": null, "transition_levels": null, "formation_energy_with_fermi_level_at_valence_band_top_eV": null, "formation_energy_with_fermi_level_in_mid_gap_eV": null}, "ground_state": {"method": "r²SCAN", "program": "our DFT code", "energy_above_hull_meV_per_atom": 0, "magnetic_order": "none"}, "notes_on_the_results": {"notes": ["The band edges are HSE06's, by our DFT code, 4.8 eV apart. Aligned by the mean electrostatic potential, HSE06's valence-band top lies 0.70 eV below r²SCAN's, and its conduction-band bottom 0.35 eV above r²SCAN's, whose gap is 3.72 eV with the supercell's settings. Unless it is said below, a deep level stays put while those edges move, so its depth changes by that edge's shift.", "The defect's levels aren't settled, since at a charge of +4 and +3 the whole cell rearranged. Started from the same rearrangement, the perfect supercell gains nothing that matters in PBEsol, so the rearrangement is the defect's own, and reaches too far for this cell.", "The study goes on without counting those runs of the defect, so none of the numbers below is settled. That leaves no calculated state at a charge of +4 and +3, though one there may be stable. It may lie far lower, so any formation energy below may be far too high, and any charge beyond those that were calculated is a guess. As the Fermi level rises through the gap, the defect's charge goes from +2 to 0. (+2/0) lies 1.49 eV above the valence-band top and 3.28 eV below the conduction-band bottom. It takes more than one electron at once (negative U), and there the charge +1 lies 0.15 eV higher.", "At a charge of 0, it has 1 Tc at 2.10 Å and 2 K at 3.01 to 3.04 Å, where O had 1 Tc at 1.72 Å and 2 K at 2.78 to 2.85 Å. At a charge of +2, it has 1 O at 1.64 Å, where O had 1 Tc at 1.72 Å (of which 1 Tc is now 2.22 Å away), and lies 0.8 Å off the site, and 3 O atoms have moved 0.7 to 0.9 Å off their sites.", "Formation energy, not settled: 2.63 eV with the Fermi level in mid-gap (−0.35 eV at the valence-band top and 2.63 eV at the conduction-band bottom), under the conditions of growth that favour the defect most, with chemical potentials, counted from the elements at 0 K, of −2.13 eV for S and −2.03 eV for O, in equilibrium with solid K₃Tc₂O₈ (structure by analogy), solid TcO₂ from the Materials Project and solid K₂SO₄ from the Materials Project. Where the energy is below zero, the defect would form until it had moved the Fermi level.", "At a charge of +2 the defect can capture an electron from the conduction-band bottom, which frees 3.12 eV. Its luminescence isn't settled, since its levels aren't, so these numbers are only for information. The atoms then move, by 8.2 amu^½ Å in mass-weighted distance, and give 1.23 eV to phonons, so the emission peaks at 1.90 eV. Of that relaxation, 0.34 eV is the correction for the cell's size, mostly for the ions' polarisation beyond it. The motion and its forces are only those within the cell. By the forces that set off that motion, the phonons' mean energy is 42 meV, and so the Huang–Rhys factor is 29. That makes the band 0.53 eV wide at half its height in the cold, and 0.65 eV at 300 K. The two states' parabolas cross 0.73 eV up, which is the classical barrier to capture without light. Any error in HSE06's gap passes into these energies. This capture is at the level (+2/+1), 1.64 eV above the valence-band top and 3.12 eV below the conduction-band bottom. That isn't among the levels above, since the state at a charge of +1 misses being stable by 0.15 eV where it comes nearest. In that state, with one unpaired electron and 72% of the atoms' spin on one Tc, it has 1 O at 1.68 Å, where O had 1 Tc at 1.72 Å (of which 1 Tc is now 2.22 Å away), and lies 0.8 Å off the site, and one Tc atom has moved 0.8 Å away from the defect's site.", "At a charge of +4 and +3 at least one starting structure didn't settle, or rearranged the whole cell, and is left out.", "These further numbers aren't settled. States at a charge of +4 and +3 aren't counted, since the whole cell rearranged. If they are counted, then by r²SCAN's own states, at +4, +3, +2, +1 and 0, (+4/+3) lies 0.36 eV above the valence-band top, and (+3/0) lies 1.51 eV above the valence-band top.", "The remaining notes are on the crystal's structure and ground state.", "Learned potentials relaxed some other structures of this formula and put them higher, and DFT didn't calculate them, so one may still be lower."], "on_the_method": {"known_error": "This sort of defect wasn't checked systematically, but donors' levels deeper than 0.1 eV were 0.4 eV from measured ones on average, and anion vacancies' 0.6 eV; formation energies were 0.5 eV off for Schottky and Frenkel pairs, nearly all in halides, and a like calculation of neutral oxygen vacancies was 0.8 eV off."}}, "run_times": {"this_property": ["Our DFT code, r²SCAN single point (12 atoms, 4×4×4 k-mesh): 7 s on 4 vCPUs (AMD EPYC).", "Our DFT code, HSE06 single point (12 atoms, 32 k-points): 39 s on 16 vCPUs (AMD EPYC).", "Our DFT code, r²SCAN single point with band energies (12 atoms, 5×5×5 k-mesh, bands at 4 k-points): 7 s on 4 vCPUs (AMD EPYC).", "Our DFT code, r²SCAN DFPT Γ-point phonons, permittivity and Born charges with their ground state (12 atoms, 4×4×4 k-mesh, further k-points of its own for the field's response): 20 s on 16 vCPUs (AMD EPYC).", "pydefect, finite-size charge corrections, 25 runs: 2 to 3 s each on 4 vCPUs, summing to 58 s.", "Its runs, timed or not, include those on the perfect crystal, and any on an element, but not those behind its hull of competing phases."]}}